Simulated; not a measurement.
{"formula": "Ba2YAg5S6", "space_group": "C2/m", "property": "Seebeck coefficient against doping and temperature", "of": {"carriers": "electrons"}, "method": {"name": "Boltzmann equation at a constant relaxation time, on r²SCAN's bands with spin–orbit coupling", "program": "The DFT code and BoltzTraP2 26.3.1", "known_error": "In our only tests with gaps over 1 eV in r²SCAN, on three oxides and TiCoSb, whose gaps reach 2.2 eV, it fell short of all 14 measured coefficients, typically by a third. Our checks add no k-points between the lines that a note describes, so a value can occasionally be off by several times what they show, above all where many bands cross near an edge, as in a supercell."}, "notes": ["Each mass is that of one parabolic band with as many electrons and the same conductivity or Seebeck coefficient.", "The values without an axis are for grains of all orientations side by side. In so low a symmetry the axes are the conductivity's principal ones, which are found anew at each doping and temperature.", "While one sign of carrier conducts, the coefficient depends on how the relaxation time changes with energy, and not on its length. The second set of values has scattering in proportion to the density of states, which in doped crystals missed measurements by more, nearly always falling short, and sometimes had the wrong sign.", "The highest power factor is sought among the dopings of 10¹⁷ to 10²¹ per cm³ that give the coefficient the carriers' own sign, and leave the Fermi level within 0.5 eV of the gap.", "Doping only moves the Fermi level in the static crystal's bands, which is crude at 10²¹ per cm³. Phonon drag and polarons are left out, and whether the crystal can be so doped or so heated isn't calculated.", "The remaining notes are on the crystal's structure and ground state.", "r²SCAN puts Cu's and Ag's filled d levels too high, so such a compound's gap is typically 0.6 to 1.1 eV too narrow, and can close."], "structure": {"cell": {"a": 13.948, "b": 4.183, "c": 11.218, "beta": 95.14}, "sites": [["Ag", "2a", 0, 0, 0], ["Ag", "4i", 0.0185, 0, 0.2522], ["Ag", "4i", 0.3557, 0, 0.0419], ["Ba", "4i", 0.2537, 0, 0.7036], ["Y", "2d", 0, 0.5, 0.5], ["S", "4i", 0.1253, 0, 0.4527], ["S", "4i", 0.1586, 0, 0.1007], ["S", "4i", 0.4126, 0, 0.2673]], "relaxed_in": "r²SCAN", "starting_structure": "a calculated one from the Materials Project"}, "values": {"net_doping_per_cm3": [1e+18, 1e+19, 1e+20, 1e+21], "seebeck_coefficient_microvolt_per_K": {"300 K": [-438, -247, -96, -18], "600 K": [-539, -343, -163, -39], "900 K": [-596, -398, -210, -61]}, "seebeck_coefficient_with_scattering_by_density_of_states_microvolt_per_K": {"300 K": [-379, -189, -53, -9], "600 K": [-476, -281, -114, -14], "900 K": [-536, -339, -157, -20]}, "seebeck_coefficient_by_axis_microvolt_per_K": {"best conducting": {"300 K": [-448, -256, -105, -22], "600 K": [-551, -355, -173, -42], "900 K": [-605, -408, -217, -60]}, "second": {"300 K": [-430, -239, -88, -7], "600 K": [-526, -330, -152, -27], "900 K": [-580, -383, -194, -50]}, "third": {"300 K": [-418, -223, -49, -16], "600 K": [-501, -305, -126, -55], "900 K": [-575, -378, -201, -97]}}, "conductivity_over_relaxation_time_1e18_per_ohm_m_s": {"300 K": [0.048, 0.47, 4.1, 30], "600 K": [0.042, 0.42, 3.9, 29], "900 K": [0.038, 0.38, 3.6, 27]}, "conductivity_over_relaxation_time_by_axis_1e18_per_ohm_m_s": {"best conducting": {"300 K": [0.08, 0.79, 7.6, 63], "600 K": [0.076, 0.76, 7.4, 60], "900 K": [0.072, 0.72, 7.1, 56]}, "second": {"300 K": [0.048, 0.47, 3.8, 20], "600 K": [0.039, 0.38, 3.4, 20], "900 K": [0.033, 0.33, 3.0, 18]}, "third": {"300 K": [0.016, 0.16, 0.97, 5.8], "600 K": [0.011, 0.11, 0.79, 5.9], "900 K": [0.0087, 0.086, 0.72, 6.1]}}, "undoped_seebeck_coefficient_microvolt_per_K": {"900 K": -539}, "undoped_seebeck_coefficient_with_scattering_by_density_of_states_microvolt_per_K": {"900 K": -786}, "undoped_seebeck_coefficient_by_axis_microvolt_per_K": {"best conducting": {"900 K": -596}, "second": {"900 K": -611}, "third": {"900 K": -32}}, "undoped_conductivity_over_relaxation_time_1e18_per_ohm_m_s": {"900 K": 0.00022}, "undoped_conductivity_over_relaxation_time_by_axis_1e18_per_ohm_m_s": {"best conducting": {"900 K": 0.00041}, "second": {"900 K": 0.00018}, "third": {"900 K": 7.1e-05}}, "undoped_carriers_of_each_sign_per_cm3": {"900 K": 4400000000000000.0}, "fermi_level_above_the_conduction_band_bottom_eV": {"300 K": [-0.07, 0.0, 0.1, 0.42], "600 K": [-0.19, -0.07, 0.08, 0.42], "900 K": [-0.35, -0.16, 0.04, 0.4]}, "conductivity_mass_in_electron_masses": {"300 K": [0.59, 0.59, 0.68, 0.95], "600 K": [0.67, 0.68, 0.73, 0.98], "900 K": [0.74, 0.74, 0.78, 1.0]}, "seebeck_mass_in_electron_masses": {"300 K": [0.65, 0.66, 0.73, 0.61], "600 K": [0.71, 0.72, 0.75, 0.66], "900 K": [0.74, 0.74, 0.75, 0.69]}, "highest_power_factor_over_relaxation_time_1e10_W_per_m_K2_s": {"300 K": 3.9, "600 K": 10, "900 K": 17}, "doping_at_that_power_factor_per_cm3": {"300 K": 6e+19, "600 K": 1e+20, "900 K": 2e+20}, "seebeck_coefficient_at_that_power_factor_microvolt_per_K": {"300 K": -124, "600 K": -140, "900 K": -151}, "gap_of_these_bands_eV": 1.62}, "ground_state": {"method": "r²SCAN", "program": "dft", "energy_above_hull_meV_per_atom": 0, "magnetic_order": "none"}, "notes_on_the_results": {"notes": ["The bands have a gap of 1.62 eV, against a gap of 1.63 eV without spin–orbit coupling.", "Within 0.3 eV of their bottom, the conduction bands have minima at the zone-boundary point k = (1, 0, −0.5) (one valley) and at Γ (one valley, 0.23 eV higher). Here k is in the reciprocal axes of the conventional cell. Valleys with a barrier of under 15 meV between them count as one. Where two bands cross, the interpolation can make the crossing look like a valley.", "The sums count the calculated bands' states within 1.2 eV of the band edges, with BoltzTraP2's limit on the Fermi function's argument (fd._FD_XMAX) set to 60. For the second set, our script finds the mean squared velocity at each energy in bins of 0.005 meV, on up to eight randomly shifted k-meshes.", "BoltzTraP2 interpolated the bands from 528 k-points that symmetry leaves distinct, and misses further points near the edges by about 1 meV. The crystal's lattice planes lie up to 11.2 Å apart, so each k-point near a band edge was put on a line of 12 across the zone, at right angles to those planes. As a check, the sums were repeated with lines of half as many, and with a Fourier series that is smoother from one line to the next, each time with other random shifts. That changes the given tables of Seebeck coefficients and conductivities by 5% or less, with a coefficient's size taken as at least 86 μV/K and at most 500.", "The undoped values hang on the gap, and the coefficient above all on the assumption that electrons and holes have the same relaxation time. At 900 K they hold only for a perfect crystal, since a real one's defects can outnumber so few carriers. At 300 and 600 K so few carriers cross the gap that they aren't given."]}, "run_times": {"this_property": ["r²SCAN+SOC single point with band energies, 5 runs (14 atoms, 36 k-points): from 31 s (bands at 43 k-points) to 2.9 min (bands at 156 k-points) on 16 vCPUs, summing to 7.8 min.", "BoltzTraP2, band interpolation and Boltzmann transport, 3 runs (14 atoms, 10 bands): from 11 s (357 irreducible k-points) to 14 s (528 irreducible k-points) on 4 vCPUs (AMD EPYC), summing to 37 s.", "BoltzTraP2, band interpolation and search for valleys (14 atoms, 10 bands, 221 irreducible k-points): 2 s on 4 vCPUs (Intel Xeon).", "Together these used 2.1 vCPU-hours."]}}